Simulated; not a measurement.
{"formula": "C12H17ClO3", "space_group": "P-1", "property": "spin–orbit splittings at the band edges", "method": {"name": "r²SCAN with spin–orbit coupling", "program": "dft", "known_error": "In our tests on 11 semiconductors with no atom heavier than tellurium, r²SCAN's split-off energies were typically 5% under the measured ones (in Carrier and Wei, arXiv:cond-mat/0403409), while its gaps are usually too narrow, and its spin splittings have had only one test against measurement (Sakano et al., arXiv:1205.3005)."}, "notes": ["The bands, and so the gap, were made self-consistent with spin–orbit coupling, with no atom moved.", "The crystal has an inversion, which with time reversal keeps every level twofold, so no band's spins are split.", "Coordinates of k are in the reciprocal axes of the conventional cell.", "The remaining notes are on the crystal's structure and ground state.", "In a crystal of molecules, the gap in r²SCAN+rVV10 was typically 35 to 45% narrower than by G₀W₀ in our tests."], "values": {"r²SCAN_gap_without_the_coupling_eV": 3.94, "r²SCAN_gap_with_the_coupling_eV": 3.94, "valence_top_at": "near k = (0.25, 0.25, −0.17)", "conduction_bottom_at": "near k = (−0.21, 0.29, 0.17)", "valence_spin_splitting_meV": 0, "valence_spin_splitting_coefficient_α_eV_Å": 0, "conduction_spin_splitting_meV": 0, "conduction_spin_splitting_coefficient_α_eV_Å": 0}, "structure": {"cell": {"a": 7.285, "b": 8.315, "c": 10.743, "alpha": 112.79, "beta": 89.68, "gamma": 110.12}, "sites": [["C", "2i", 0.0496, 0.1481, 0.1965], ["C", "2i", 0.085, 0.8472, 0.1632], ["C", "2i", 0.1228, 0.2269, 0.8043], ["C", "2i", 0.1335, 0.2092, 0.6586], ["C", "2i", 0.1438, 0.908, 0.7482], ["C", "2i", 0.1842, 0.0609, 0.228], ["C", "2i", 0.2175, 0.4397, 0.8936], ["C", "2i", 0.2573, 0.1255, 0.8202], ["C", "2i", 0.2754, 0.8083, 0.7653], ["C", "2i", 0.3062, 0.6668, 0.6385], ["C", "2i", 0.3274, 0.1887, 0.6181], ["C", "2i", 0.4272, 0.182, 0.7401], ["H", "2i", 0.0249, 0.1136, 0.088], ["H", "2i", 0.0783, 0.7957, 0.0523], ["H", "2i", 0.1066, 0.8688, 0.6391], ["H", "2i", 0.1217, 0.5074, 0.8763], ["H", "2i", 0.1743, 0.7852, 0.1967], ["H", "2i", 0.1655, 0.5479, 0.5935], ["H", "2i", 0.2171, 0.1135, 0.339], ["H", "2i", 0.2299, 0.4612, 1.0005], ["H", "2i", 0.2908, 0.0593, 0.5252], ["H", "2i", 0.3226, 0.1044, 0.1886], ["H", "2i", 0.3447, 0.7252, 0.5623], ["H", "2i", 0.3645, 0.5074, 0.8732], ["H", "2i", 0.3814, 0.1052, 0.9707], ["H", "2i", 0.4187, 0.6186, 0.66], ["H", "2i", 0.4145, 0.3048, 0.5923], ["H", "2i", 0.466, 0.68, 0.1934], ["H", "2i", 0.5051, 0.0846, 0.7098], ["O", "2i", 0.01, 0.2153, 0.5872], ["O", "2i", 0.3184, 0.1858, 0.96], ["O", "2i", 0.3527, 0.8456, 0.8787], ["Cl", "2i", 0.1728, 0.4037, 0.2725]], "relaxed_in": "r²SCAN+rVV10", "starting_structure": "a measured one from the Crystallography Open Database"}, "ground_state": {"method": "r²SCAN+rVV10", "program": "dft", "energy_above_hull_meV_per_atom": 150, "magnetic_order": "none"}, "notes_on_the_results": {"notes": ["Without the coupling, neither edge is a threefold level that lies clear of the other bands, so no split-off energy is given.", "The remaining notes are on the crystal's structure and ground state.", "Its volume ends 6% smaller than in the measured structure from which it began. The calculation leaves out thermal and zero-point expansion."]}, "run_times": {"this_property": ["r²SCAN single point, 2 runs (66 atoms): 8 s (24 k-points) and 20 s (80 k-points) on 16 vCPUs (Intel Xeon).", "r²SCAN single point with band energies, 2 runs (66 atoms, 24 k-points): 32 s (bands at 53 k-points) and 34 s (bands at 95 k-points) on 16 vCPUs (Intel Xeon).", "r²SCAN+SOC single point with band energies (66 atoms, 24 k-points, with a search for the band edges over many further k-points): 52 s on 16 vCPUs (Intel Xeon).", "Together these used 39 vCPU-minutes."]}}